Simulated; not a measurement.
{"formula": "TiTaC2", "space_group": "P4/mmm", "property": "dilute substitutional solute", "of": {"solute": "Au"}, "method": {"name": "r²SCAN supercell, relaxed in a fixed cell and corrected for its strain", "program": "dft", "known_error": "In pure non-magnetic metals, plain r²SCAN missed 22 measured heats of solution by 0.13 eV on average and up to 0.5, 32 changes of volume by 0.6 Å³ and up to 3.8, with transition metals' the worst, and 18 bindings with a vacancy by 0.07 eV and up to 0.2, and all three heats at saturation were 0.3 to 0.7 eV too high; no compound was checked."}, "notes": ["One atom of Au took the place of one of C or Ti or Ta in a supercell of 68 atoms that repeats every 9.3 Å, and the atoms were relaxed in the fixed cell. Each of four unlike sites was calculated.", "No site between the atoms was calculated. Each relaxation kept its starting symmetry, so a lower form with less would have been missed. Zero-point motion and the entropy of vibrations are left out.", "An element's sites are numbered in the order in which the structure lists them.", "The values leave out spin–orbit coupling."], "caution": "Some of these results are doubtful; see the notes after them.", "values": {"replaces": "C", "site": ["C", "1c", 0.5, 0.5, 0], "heat_of_solution_from_its_element_eV": 3.6, "chemical_potential_of_the_replaced_atom_for_that_heat_from_its_element_eV": -0.82, "heat_of_solution_at_saturation_eV": 3.67, "change_of_volume_Å3_per_solute_atom": 15.4}, "structure": {"cell": {"a": 3.115, "c": 4.391}, "sites": [["Ti", "1a", 0, 0, 0], ["Ta", "1d", 0.5, 0.5, 0.5], ["C", "1b", 0, 0, 0.5], ["C", "1c", 0.5, 0.5, 0]], "relaxed_in": "r²SCAN", "starting_structure": "an ordered model of a disordered alloy, made by putting other elements into a structure from the Materials Project or the Crystallography Open Database and relaxing it with the learned potential PET-OMat"}, "ground_state": {"method": "r²SCAN", "program": "dft", "energy_above_hull_meV_per_atom": 0, "magnetic_order": "none"}, "notes_on_the_results": {"notes": ["Its heat of solution on C2 is 3.60 eV, counted from fcc Au (space group Fm-3m). That is for the growth of the host that favours the solute most, with a chemical potential, counted from the element at 0 K, of −0.82 eV for C, in equilibrium with solid Ti₃Ta₃C₅ from our own calculations. It would be 4.86 eV on C1, 6.18 eV on Ti and 6.34 eV on Ta, in the growth that favours each. So those differences aren't site preferences. In a growth in which the host is poorest in C, the Au prefers the site of C2 to that of Ti by 3.43 eV. In a growth in which the host is poorest in Ti, the Au prefers the site of C2 to that of Ti by 1.76 eV. In a growth in which the host is poorest in Ta, the Au prefers the site of C2 to that of Ti by 1.79 eV. At saturation the heat on C2 is 3.67 eV, with chemical potentials, counted from the elements at 0 K, of −0.07 eV for Au and −0.82 eV for C, in equilibrium with solid Ti₂Ta₃C₅ from our own calculations, solid TiAu₂ from the Materials Project and solid Ti₃Ta₃C₅ from our own calculations. That heat depends on how stable solid Ti₂Ta₃C₅ and solid Ti₃Ta₃C₅ really are, for which only a predicted structure was used. The higher that is, the less dissolves.", "Relaxing moves the nearest atoms: 2 Ta by 0.30 Å outwards on average; 4 Ti by 0.27 Å outwards on average. By the cell's stress and the host's bulk modulus, each atom of Au would swell the crystal by 15.4 Å³, or 144% of a mean atom's volume. For the fixed cell's strain, 0.20 eV has been taken off its energy there. For so large a misfit, larger cells changed the heats by up to 0.2 eV in our tests. No moment was put on the solute."]}, "run_times": {"this_property": ["Choice of a supercell: 3 s on 16 vCPUs (AMD EPYC).", "r²SCAN single point, 11 runs: from 12 s (4 atoms, 3,570 k-points) to 2.8 min (68 atoms, 210 k-points) on 16 vCPUs (AMD EPYC), summing to 15 min.", "r²SCAN relaxation in a fixed cell, 8 runs (68 atoms, 3×3×3 k-mesh): from 34 s (5 steps) to 65 s (7 steps) on 16 vCPUs (AMD EPYC), summing to 6.2 min.", "Together these used 5.6 vCPU-hours.", "Its runs, timed or not, include those on the perfect crystal, but not any shared ones behind its elements' energies and its competing phases."]}}